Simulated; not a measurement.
{"formula": "Al7BN8", "space_group": "Cm", "property": "phonon spectrum", "method": {"name": "harmonic phonons by finite displacements in r²SCAN", "program": "The DFT code for the forces and phonopy 4.13 for the interpolation, with our own scripts for the force constants and sums", "known_error": "In our tests of r²SCAN on insulators without moments, the highest optical frequency at Γ, without any longitudinal shift, was typically 1.3% from the measured one (91 crystals) and the entropy at 298 K 1.2% (62), with nine in ten within about 6 and 4%, but one soft polar mode was 30% too low."}, "notes": ["The force constants are from frozen waves at 6 distinct wavevectors, on a superlattice that is at least 11 Å across.", "The LO–TO splitting is from Born charges and ε∞ found by perturbation theory with r²SCAN.", "The optical frequencies at Γ are without the shift of the longitudinal modes.", "The sums over the modes are given whether or not the crystal survives to each temperature, and leave out anharmonicity and thermal expansion.", "An instability between the calculated wavevectors could be missed, as could a weak one to a uniform strain.", "The Debye temperature is that of a Debye spectrum with the same mean frequency, and can lie far from the usual one, which rests on the sound waves.", "The dispersion's lines are in the reciprocal axes of the conventional cell, and run from Γ up to the wave that doubles the primitive cell. A point with * is interpolated, which is least sure for the lowest branches, and can make a real mode imaginary. At ζ = 0 the longitudinal modes have their shift for that direction.", "Wavevectors q are in the reciprocal axes of the conventional cell.", "The remaining notes are on the crystal's structure and ground state.", "The gap in r²SCAN is typically 20 to 30% too narrow, by our tests."], "structure": {"cell": {"a": 9.765, "b": 6.091, "c": 7.182, "beta": 132.7}, "sites": [["Al", "2a", 0, 0, 0], ["Al", "2a", 0.0951, 0, 0.6771], ["Al", "2a", 0.5158, 0, 0.004], ["Al", "4b", 0.2637, 0.2519, 0.5113], ["Al", "4b", 0.3422, 0.2446, 0.1726], ["B", "2a", 0.5887, 0, 0.6741], ["N", "2a", 0.3235, 0, 0.0039], ["N", "2a", 0.4203, 0, 0.6709], ["N", "2a", 0.7938, 0, 0.9766], ["N", "2a", 0.9055, 0, 0.6749], ["N", "4b", 0.0727, 0.2707, 0.5221], ["N", "4b", 0.1504, 0.2458, 0.1743]], "relaxed_in": "r²SCAN", "starting_structure": "an ordered model of a disordered alloy, made by putting other elements into a structure from the Materials Project or the Crystallography Open Database and relaxing it with the learned potential PET-OMat"}, "values": {"has_imaginary_modes": false, "highest_frequency_cm-1": 958, "optical_frequencies_at_gamma_cm-1": [241, 252, 254, 271, 274, 283, 303, 303, 317, 320, 359, 377, 398, 424, 449, 478, 535, 558, 569, 592, 592, 605, 607, 630, 645, 657, 667, 671, 676, 687, 701, 713, 718, 732, 738, 740, 752, 758, 761, 771, 782, 789, 800, 807, 823], "highest_longitudinal_frequency_at_gamma_cm-1": 958, "frequencies_at_zone_boundary_cm-1": {"q = (0, 0, 1/2)": [168, 185, 190, 202, 253, 256, 264, 308, 325, 336, 343, 347, 378, 385, 391, 402, 414, 443, 464, 524, 556, 557, 562, 566, 572, 591, 613, 627, 636, 642, 674, 675, 700, 700, 711, 719, 730, 730, 750, 753, 760, 775, 793, 797, 817, 821, 898, 925], "q = (1, 0, 1/2)": [177, 179, 195, 197, 236, 256, 280, 294, 297, 314, 329, 333, 364, 378, 387, 402, 412, 433, 464, 501, 548, 550, 565, 568, 587, 613, 625, 639, 651, 663, 668, 687, 699, 713, 717, 722, 733, 734, 742, 749, 760, 776, 782, 792, 814, 825, 866, 914], "q = (1/2, 1/2, 0)": [191, 196, 210, 217, 264, 278, 299, 325, 338, 346, 356, 367, 374, 386, 388, 412, 417, 445, 468, 492, 506, 533, 535, 555, 564, 584, 612, 633, 642, 649, 680, 684, 691, 705, 716, 726, 730, 735, 741, 757, 771, 776, 791, 806, 828, 836, 884, 916], "q = (1/2, 1/2, 1/2)": [198, 205, 215, 221, 261, 276, 283, 327, 333, 343, 352, 368, 377, 383, 390, 414, 415, 446, 480, 503, 509, 525, 535, 558, 568, 584, 607, 635, 642, 645, 676, 684, 688, 700, 716, 720, 732, 736, 747, 763, 771, 775, 782, 807, 833, 842, 881, 914], "q = (1, 0, 0)": [233, 258, 265, 272, 280, 286, 296, 302, 313, 325, 333, 348, 408, 409, 420, 424, 439, 440, 449, 465, 477, 491, 526, 556, 557, 563, 612, 624, 651, 665, 674, 677, 692, 708, 717, 718, 724, 725, 752, 759, 770, 773, 805, 841, 842, 859, 869, 889]}, "dispersion_cm-1": {"(ζ, 0, 0)": {"ζ = 0": [0, 0, 0, 241, 252, 254, 271, 274, 283, 303, 304, 317, 319, 359, 377, 398, 424, 449, 483, 537, 560, 583, 593, 605, 606, 614, 630, 645, 658, 667, 676, 682, 697, 701, 714, 718, 738, 740, 752, 755, 758, 771, 779, 789, 800, 806, 822, 956], "ζ = 1/2*": [147, 150, 239, 242, 254, 255, 273, 287, 299, 307, 320, 335, 369, 371, 392, 411, 428, 428, 503, 511, 524, 548, 549, 574, 582, 600, 625, 627, 650, 668, 676, 691, 695, 703, 709, 717, 723, 732, 749, 752, 764, 774, 789, 809, 825, 829, 854, 931], "ζ = 1": [233, 258, 265, 272, 280, 286, 296, 302, 313, 325, 333, 348, 408, 409, 420, 424, 439, 440, 449, 465, 477, 491, 526, 556, 557, 563, 612, 624, 651, 665, 674, 677, 692, 708, 717, 718, 724, 725, 752, 759, 770, 773, 805, 841, 842, 859, 869, 889]}, "(0, ζ, 0)": {"ζ = 0": [0, 0, 0, 241, 253, 254, 272, 274, 283, 303, 304, 317, 320, 359, 377, 398, 449, 457, 478, 535, 558, 569, 592, 602, 607, 619, 631, 645, 657, 667, 671, 676, 687, 704, 713, 732, 736, 738, 748, 752, 761, 771, 782, 789, 800, 807, 823, 950], "ζ = 1/2*": [164, 183, 261, 269, 269, 286, 305, 313, 313, 323, 335, 357, 362, 364, 399, 421, 442, 465, 483, 503, 506, 518, 539, 543, 565, 572, 608, 636, 642, 653, 676, 683, 690, 706, 716, 724, 731, 738, 741, 759, 766, 781, 787, 827, 839, 841, 859, 917], "ζ = 1": [233, 258, 265, 272, 280, 286, 296, 302, 313, 325, 333, 348, 408, 409, 420, 424, 439, 440, 449, 465, 477, 491, 526, 556, 557, 563, 612, 624, 651, 665, 674, 677, 692, 708, 717, 718, 724, 725, 752, 759, 770, 773, 805, 841, 842, 859, 869, 889]}, "(0, 0, ζ)": {"ζ = 0": [0, 0, 0, 241, 252, 254, 271, 275, 283, 303, 305, 317, 319, 359, 378, 398, 424, 450, 503, 535, 558, 583, 593, 597, 605, 607, 630, 647, 660, 667, 671, 676, 687, 701, 714, 718, 738, 740, 751, 758, 761, 771, 778, 789, 800, 807, 821, 958], "ζ = 1/4*": [97, 97, 177, 227, 257, 259, 262, 279, 290, 311, 333, 335, 346, 366, 393, 397, 428, 449, 482, 524, 556, 573, 579, 588, 592, 598, 629, 631, 647, 651, 673, 677, 694, 701, 711, 718, 733, 734, 750, 750, 758, 773, 786, 795, 811, 816, 859, 947], "ζ = 1/2": [168, 185, 190, 202, 253, 256, 264, 308, 325, 336, 343, 347, 378, 385, 391, 402, 414, 443, 464, 524, 556, 557, 562, 566, 572, 591, 613, 627, 636, 642, 674, 675, 700, 700, 711, 719, 730, 730, 750, 753, 760, 775, 793, 797, 817, 821, 898, 925]}}, "density_of_states": {"bin_width_cm-1": 50, "percent_of_modes": [0, 0, 1, 2, 5, 9, 8, 7, 7, 4, 5, 7, 7, 8, 12, 9, 5, 3, 2, 0]}, "mean_frequency_cm-1": 547, "mean_frequency_by_element_cm-1": {"Al": 446, "B": 586, "N": 632}, "debye_temperature_of_the_mean_frequency_K": 1050, "widest_gap_cm-1": 0, "zero_point_energy_meV_per_atom": 101.8, "vibrational_free_energy_meV_per_atom": {"50 K": 102, "100 K": 102, "200 K": 99, "298 K": 92, "600 K": 41, "1000 K": -77}, "vibrational_entropy_J_per_K_mol_atoms": {"50 K": 0.1, "100 K": 0.9, "200 K": 4.8, "298 K": 9.5, "600 K": 22.3, "1000 K": 33.9}, "isochoric_heat_capacity_J_per_K_mol_atoms": {"50 K": 0.4, "100 K": 2.6, "200 K": 9.2, "298 K": 14.5, "600 K": 21.4, "1000 K": 23.5}, "isochoric_specific_heat_at_298_K_J_per_g_K": 0.744, "mean_on_site_force_constant_N_per_m": {"Al": 371, "B": 239, "N": 358}, "rms_displacement_along_one_axis_at_298_K_Å": {"Al": 0.055, "B": 0.065, "N": 0.058}, "rms_displacement_along_one_axis_at_0_K_Å": {"Al": 0.041, "B": 0.055, "N": 0.047}, "rms_displacement_by_axis_at_298_K_Å": {"Al": {"a": 0.057, "b": 0.054, "c": 0.055}, "B": {"a": 0.061, "b": 0.069, "c": 0.064}, "N": {"a": 0.058, "b": 0.058, "c": 0.058}}}, "ground_state": {"method": "r²SCAN", "program": "dft", "energy_above_hull_meV_per_atom": 136, "magnetic_order": "none"}, "notes_on_the_results": {"notes": ["The zone's boundary is listed only where a wave doubles the cell. The softest mode there has 65% of its kinetic energy on Al and 32% on N, and moves the atoms mostly along b.", "The spectrum has no gap wider than 6 cm⁻¹."]}, "run_times": {"this_property": ["r²SCAN single point, 57 runs (16 atoms, 4×4×4 k-mesh): 7 to 14 s each on 4 vCPUs, summing to 10 min.", "r²SCAN single point, 180 runs (32 atoms, 32 k-points): 4 to 10 s each on 16 vCPUs (AMD EPYC), summing to 18 min.", "r²SCAN DFPT permittivity and Born charges with their ground state (16 atoms, 4×4×4 k-mesh, further k-points of its own for the field's response): 8 s on 16 vCPUs (AMD EPYC).", "phonopy, phonon spectrum and thermal properties from given force constants (16 atoms): 33 s on 4 vCPUs (Intel Xeon).", "phonopy, phonon density of states from given force constants (16 atoms): 5 s on 4 vCPUs (AMD EPYC).", "phonopy, phonon dispersion from given force constants (16 atoms): 1 s on 4 vCPUs (AMD EPYC).", "Together these used 5.7 vCPU-hours."]}}